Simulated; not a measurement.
{"material": "amorphous Ta₂₀Te₈₀ oxide", "nominal_atomic_percent": {"O": 67.74, "Ta": 6.45, "Te": 25.81}, "how_its_cells_were_made": "The learned potential PET-MAD-S 1.6 cooled 6 melts of about 98 atoms (starting temperature 2600 to 3300 K) at 57 to 72 K/ps, with its pressure corrected to DFT's, to 45% of their starting temperature, and then to 300 K in a few ps. VASP, in r²SCAN+rVV10 without spin, then relaxed each glass's atoms and volume at 0 K. Springs kept the hot anions from pairing. So fast a quench leaves more disorder than a real glass has, and the composition may really crystallise or unmix.", "cell": "Number 3 of 6. One cell's values scatter about the glass's.", "atoms_in_the_cell": {"O": 65, "Ta": 6, "Te": 25}, "structure": {"method": "A learned potential's quench, last relaxed in r²SCAN+rVV10 by our DFT code.", "cubic_cell_side_angstrom": 11.415, "positions_angstrom": {"O": [[8.13, 7.58, 5.15], [1.1, 2.61, 9.0], [10.54, 0.82, 8.06], [9.27, 9.63, 2.71], [4.54, 1.4, 4.96], [5.18, 2.46, 0.47], [2.37, 8.46, 5.82], [10.07, 7.53, 9.9], [3.51, 5.97, 3.91], [1.39, 8.99, 9.29], [4.71, 7.25, 10.04], [9.87, 3.93, 1.85], [3.66, 0.33, 11.15], [0.35, 8.64, 0.66], [1.38, 3.09, 2.75], [10.32, 6.38, 6.31], [9.82, 6.68, 1.23], [2.69, 5.26, 9.78], [6.27, 6.36, 6.88], [6.71, 10.82, 3.69], [8.82, 2.69, 4.27], [8.58, 7.77, 7.81], [11.0, 11.2, 4.38], [10.34, 10.26, 9.96], [8.23, 1.97, 8.88], [2.58, 7.11, 0.46], [10.05, 5.04, 10.74], [3.13, 4.51, 1.0], [11.21, 8.57, 5.17], [1.54, 4.51, 7.16], [5.44, 1.06, 7.63], [1.74, 2.39, 0.16], [2.04, 8.27, 2.93], [0.76, 0.15, 10.59], [3.04, 6.7, 7.54], [11.32, 1.29, 1.69], [3.32, 1.51, 2.16], [0.96, 10.68, 6.75], [5.08, 6.29, 1.41], [4.78, 9.78, 5.4], [1.34, 10.72, 1.78], [7.16, 4.61, 1.91], [4.08, 10.37, 2.71], [9.46, 1.1, 11.27], [10.57, 3.68, 7.19], [5.99, 1.95, 2.74], [6.28, 6.25, 3.85], [7.56, 6.55, 0.04], [8.62, 4.98, 8.07], [0.96, 5.67, 2.42], [8.55, 9.21, 11.27], [9.02, 5.52, 3.76], [6.89, 8.63, 9.31], [2.23, 0.2, 8.66], [6.08, 3.81, 4.65], [10.41, 9.3, 7.77], [6.14, 4.08, 8.28], [5.88, 8.95, 0.44], [4.41, 9.07, 7.94], [2.96, 2.35, 6.87], [3.81, 2.61, 9.5], [8.12, 3.49, 11.0], [8.87, 10.06, 5.63], [5.33, 4.64, 10.62], [8.13, 10.69, 8.44]], "Ta": [[3.94, 5.92, 11.3], [9.58, 8.34, 6.25], [8.91, 9.06, 9.3], [2.45, 1.37, 10.15], [0.56, 10.41, 8.73], [8.65, 5.04, 0.75]], "Te": [[6.9, 5.79, 8.55], [3.94, 0.67, 6.68], [10.8, 11.14, 0.47], [2.19, 8.95, 1.12], [7.59, 5.76, 5.16], [10.48, 5.43, 7.92], [6.35, 1.94, 4.57], [10.07, 3.92, 3.74], [5.42, 9.48, 3.64], [11.13, 6.81, 11.27], [0.97, 2.6, 7.15], [9.57, 2.6, 10.12], [1.31, 4.03, 1.09], [4.12, 8.01, 6.39], [5.17, 9.07, 9.84], [8.77, 0.73, 7.48], [1.08, 9.96, 5.05], [3.25, 4.91, 8.02], [7.52, 8.19, 1.04], [5.64, 2.88, 9.99], [9.11, 10.97, 3.91], [1.77, 6.55, 3.87], [1.52, 1.06, 2.76], [5.42, 4.87, 2.73], [4.89, 0.79, 1.36]]}}, "density": {"method": "The volume that VASP's r²SCAN+rVV10 gave after the learned potential's quench.", "known_error": "It was 4% from the measured density (root mean square) in 45 oxide glasses and dense films.", "g_per_cm3": 5.93}, "thermal_conductivity": {"method": "Calculated by the harmonic theory of Allen and Feldman, in r²SCAN+rVV10 without spin, by our plane-wave PAW DFT code. That relaxed the cell's atoms again at its volume, to 0.003 eV/Å, and found its force constants by perturbation theory, at 500 eV and Γ. They were interpolated to 4×4×4 wavevectors, with the long-ranged forces of the Born charges. A mode's diffusivity sums its couplings to the others by the heat flux, and we gave that sum's delta function a Gaussian's standard deviation of 0.97 meV, which is four spacings of the lower half of the modes. The modes have Bose–Einstein statistics, and the structure is frozen at every temperature. Anharmonicity, the long free paths of sound waves, any electrons' heat and a film's interfaces are left out.", "known_error": "It usually reads low, and it failed its check on films. For about 55 bulk oxide glasses at room temperature, it gave a median 0.8 of the measured value, and 0.65 to 1.1 for eight in ten. About a quarter of those were measured as diffusivities, which we multiplied by our own heat capacities. For 19 oxide and nitride films the median was 0.8 too, but that range was 0.5 to 1.6, and it predicted the changes between one laboratory's films no better than assuming none. In–Zn and In–Ga–Zn oxides read 0.45 to 0.75, and no oxide of Hf or Zr could be checked. Other temperatures are nearly unchecked, and the cold values can be much lower still, as Si₃N₄'s was at 100 K.", "at_300_k_w_per_m_k": 0.489, "along_x_y_and_z_at_300_k_w_per_m_k": [0.498, 0.52, 0.448], "by_temperature_w_per_m_k": {"100 K": 0.283, "150 K": 0.36, "200 K": 0.416, "250 K": 0.458, "300 K": 0.489, "400 K": 0.529, "500 K": 0.553, "600 K": 0.568}}, "dielectric_response": {"method": "Perturbation theory in r²SCAN+rVV10 by our DFT code, on a shifted 2×2×2 mesh, with the ions' part from the harmonic modes at Γ. One soft mode can dominate that part in a cell.", "known_error": "These weren't themselves checked against measurements. In 356 oxide cells both constants were a median 2% above those of a method in VASP, whose static constant erred by about 25% against measured oxides. That one was 1.6 to 1.8 times too high for five of nine films with much La or Zr, and only 0.4 to 0.6 of the four highest measured constants, those of Nb₂O₅, SrTa₂O₆, LaLuO₃ and a bismuth borate.", "electronic_dielectric_constant": 4.53, "static_dielectric_constant": 21.8, "mean_born_charges_e": {"O": -2.26, "Ta": 6.33, "Te": 4.36}}, "run_times": ["r²SCAN+rVV10 relaxation, perturbation theory with a field and Allen–Feldman sums in our DFT code (96 atoms): 652 s on 16 vCPUs (AMD EPYC)."]}